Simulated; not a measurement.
{"formula": "CrTi3Te6", "space_group": "R-3", "property": "magnetocrystalline anisotropy and orbital moments", "method": {"name": "r²SCAN with spin–orbit coupling, in the projected form, by second variation, summed by tetrahedra", "program": "dft", "known_error": "On 20 ferromagnetic metals in our tests, given their measured structures and orders, it had the measured easy direction for 16 and the anisotropy constant within a factor of two for 10, but another order can reverse its sign. r²SCAN has no unique form for spins that can tilt. On 60 random magnets with small cells, in the DFT code but with smearing, older PAW data and coarser k-meshes, the spin–orbit part in its multicollinear form, which we trust less, differed from the projected form's by a median of 21%, and had the other sign for 6. In the projected form, second variation came within 10% of self-consistent runs for 56 of the 58 of those that had both."}, "notes": ["The anisotropy is for 0 K, and includes the dipolar energy. We haven't tested the orbital moments against measurements.", "An element's sites are numbered as they come in the structure.", "The remaining notes are on the crystal's structure and ground state.", "r²SCAN can give a metal moments that are too large, or that the real one lacks, and can choose the wrong order."], "caution": "The crystal's structure or ground state is in some doubt; see the notes after the results.", "values": {"anisotropy_constant_MJ_per_m3": -3.96, "anisotropy_energy_meV_per_magnetic_atom": -1.6, "easy_plane_at_right_angles_to": "c", "direction_is_clear_of_the_k_point_error": true, "field_that_turns_it_out_of_the_plane_T": 37, "spin_magnetisation_T": 0.27, "orbital_moments_μB": {"spins along c": {"Cr": 0.001, "Ti1": -0.016, "Ti2": -0.021, "Te": 0.014}, "spins along a": {"Cr": 0.037, "Ti1": -0.022, "Ti2": -0.017, "Te": 0.017}}}, "structure": {"cell": {"a": 6.753, "c": 19.907}, "sites": [["Cr", "3a", 0, 0, 0], ["Ti", "3b", 0, 0, 0.5], ["Ti", "6c", 0, 0, 0.1663], ["Te", "18f", -0.0008, 0.3359, 0.9175]], "relaxed_in": "r²SCAN", "starting_structure": "a calculated one from the Open Quantum Materials Database"}, "ground_state": {"method": "r²SCAN", "program": "dft", "energy_above_hull_meV_per_atom": 12, "magnetic_order": "ferromagnetic"}, "notes_on_the_results": {"notes": ["Spin–orbit coupling is added to the collinear state by second variation. In r²SCAN the spin moments within atomic spheres are Cr 3.60, Ti1 0.82, Ti2 0.75, Te −0.10 μB. The magnetic atoms are taken to be those of Cr, Ti1 and Ti2.", "The spins lie in the plane at right angles to c. Along c they cost 1.62 meV per magnetic atom more, so K = −3.96 MJ/m³, to within about 0.07 from the k-points and how they are summed.", "In meV per magnetic atom, the energy along a less that along c is made of −1.56 from spin–orbit coupling in second variation with smearing, −0.06 from removing the smearing and +0.00 from the dipolar fields between the atoms (without a sample's shape). Half the change in each element's spin–orbit energy is Cr +0.05, Ti +0.00, Te −1.17. That splits what two elements cause together equally between them, and would add up to the first part if second order were exact.", "Orbital moments are means over a site's atoms, projected on orthogonalised (Löwdin) atomic orbitals, in second variation, and positive where parallel to the atom's spin.", "As a magnet it has no easy axis, and so no magnetic hardness.", "The dipolar part is summed over the spin density of the run without spin–orbit coupling. It leaves out each atom's field on itself, taking an atom to be all the points that lie nearest to it.", "In its projected form, r²SCAN sees the spin density only along the direction that is being tested, so a tilt of the spins away from that direction has no exchange field.", "The finest k-mesh has 1,568 points. The directions' energies are summed on it by tetrahedra, which have no smearing but converge more slowly with the k-mesh. The density, the spin and orbital moments and the elements' shares have a Gaussian smearing of 0.1 eV. The PAW data and the cutoff, of 528 eV, are the defaults of the DFT code.", "The remaining notes are on the crystal's structure and ground state.", "The Cr and Ti ions lie on a symmetry axis and, by a rough count from the net moment, may have their d level partly filled. Uniform strains that split it led to no clearly lower state, but no run started from a Jahn–Teller distortion that alternates from ion to ion. So r²SCAN could have missed a gap that needs such a distortion, or an order of the orbitals or charges."]}, "run_times": {"this_property": ["r²SCAN single point (10 atoms, 196 k-points, spin-polarised): 23 s on 8 vCPUs (Intel Xeon).", "NumPy and SciPy, dipolar sum over the spin density: 5 s on 8 vCPUs (Intel Xeon).", "r²SCAN single point with force-theorem magnetic anisotropy, continued from the converged state (10 atoms, 196 k-points, 1,568-point k-mesh for the non-self-consistent bands, spin-polarised): 2.6 min on 8 vCPUs (Intel Xeon).", "Together these used 25 vCPU-minutes."]}}